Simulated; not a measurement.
{"formula": "Cs2YAcS4", "space_group": "P2/m", "property": "spin–orbit splittings at the band edges", "method": {"name": "r²SCAN with spin–orbit coupling", "program": "dft", "known_error": "In our tests on 11 semiconductors with no atom heavier than tellurium, r²SCAN's split-off energies were typically 5% under the measured ones (in Carrier and Wei, arXiv:cond-mat/0403409), while its gaps are usually too narrow, and its spin splittings have had only one test against measurement (Sakano et al., arXiv:1205.3005)."}, "notes": ["The bands, and so the gap, were made self-consistent with spin–orbit coupling, with no atom moved.", "The crystal has an inversion, which with time reversal keeps every level twofold, so no band's spins are split.", "Coordinates of k are in the reciprocal axes of the conventional cell.", "The remaining notes are on the crystal's structure and ground state.", "The gap in r²SCAN+rVV10 is typically 20 to 30% too narrow, by our tests."], "structure": {"cell": {"a": 7.393, "b": 4.256, "c": 8.409, "beta": 106.87}, "sites": [["Cs", "1a", 0, 0, 0], ["Cs", "1e", 0.5, 0.5, 0], ["Y", "1f", 0, 0.5, 0.5], ["Ac", "1g", 0.5, 0, 0.5], ["S", "2m", 0.2118, 0, 0.685], ["S", "2n", 0.2502, 0.5, 0.3085]], "relaxed_in": "r²SCAN+rVV10", "starting_structure": "a calculated one from the Alexandria database"}, "values": {"r²SCAN_gap_without_the_coupling_eV": 2.68, "r²SCAN_gap_with_the_coupling_eV": 2.6, "valence_top_at": "zone-boundary point k = (0.5, 0.5, −0.5)", "conduction_bottom_at": "Γ", "valence_spin_splitting_meV": 0, "valence_spin_splitting_coefficient_α_eV_Å": 0, "conduction_spin_splitting_meV": 0, "conduction_spin_splitting_coefficient_α_eV_Å": 0}, "ground_state": {"method": "r²SCAN+rVV10", "program": "dft", "energy_above_hull_meV_per_atom": 27, "magnetic_order": "none"}, "notes_on_the_results": {"notes": ["Without the coupling, the valence edge at Γ has three levels within 104 meV. With it, the second pair of levels there lies 125 meV lower than the first, and the third 191 meV lower. The closest fit to one threefold level has a split-off energy of 106 meV. That doesn't count as a value, since the fit misses one of the levels by 31 meV.", "Without the coupling, the conduction edge isn't a threefold level that lies clear of the other bands, so it gets no split-off energy."]}, "run_times": {"this_property": ["r²SCAN single point, 2 runs (8 atoms): 10 s (36 k-points) and 16 s (160 k-points) on 4 vCPUs (Intel Xeon).", "r²SCAN single point with band energies, 2 runs (8 atoms, 36 k-points): 20 s (bands at 36 k-points) and 31 s (bands at 100 k-points) on 4 vCPUs (Intel Xeon).", "r²SCAN+SOC single point with band energies (8 atoms, 36 k-points, with a search for the band edges over many further k-points): 3.3 min on 16 vCPUs (Intel Xeon).", "Together these used 57 vCPU-minutes."]}}